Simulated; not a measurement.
{"formula": "Ba2Au2Sb", "space_group": "C2/m", "property": "optical response and colour of a metal", "method": {"name": "r²SCAN+rVV10", "program": "dft", "known_error": "In our tests on 21 metals, its reflectance near 633 nm missed the measured one by 4 percentage points in the median, but by 19 to 28 in copper, TiN and AuAl₂, and in an earlier test by 38 in VN."}, "notes": ["The spectrum is that of independent particles, without local fields or spin–orbit coupling. The free electrons' damping isn't calculated, but taken as 0.1 eV. The transitions between bands are smeared by 0.1 eV, and their lifetimes, which would smooth peaks and dips, are left out.", "A reflectance is a flat surface's at normal incidence, and the colour is that of its mirror reflection in daylight. They and ε are means over polarisations. The film is free-standing and has that mean ε, and the sunlight is AM1.5G. The sphere is far smaller than the wavelength, and a value for a range is a mean over photon energy.", "r²SCAN+rVV10 puts the filled d bands of Au too high, so any transitions from them begin too low, in a true metal by some tenths of an eV.", "The lowest plasmon is taken as the first energy at which ε₁ rises through zero with an ε₂ under 2, or under 5 if that zero is sharp. The strongest peak of energy loss can lie far higher. Over 8 eV ε₁ often grazes zero, so the plasmon can be many eV wide, and another zero could have counted. Its energy hasn't been tested against measurement."], "structure": {"cell": {"a": 12.198, "b": 4.697, "c": 12.803, "beta": 118.35}, "sites": [["Ba", "4i", 0.0931, 0, 0.3979], ["Ba", "4i", 0.3093, 0, 0.8657], ["Au", "4i", 0.0375, 0, 0.914], ["Au", "4i", 0.3728, 0, 0.3928], ["Sb", "4i", 0.4259, 0, 0.1822]], "relaxed_in": "r²SCAN+rVV10", "starting_structure": "a calculated one from the Alexandria database"}, "values": {"unscreened_plasma_energy_of_free_electrons_eV": 1.81, "least_unscreened_plasma_energy_over_polarisations_eV": 1.14, "polarisation_of_plasmon_and_onset": "in the direction in which the crystal conducts best", "lowest_plasmon_eV": 10.4, "interband_onset_eV": null, "reflectance_percent": {"450 nm": 41, "550 nm": 40, "633 nm": 39, "650 nm": 40}, "permittivity_at_633_nm": {"ε1": 6.0, "ε2": 12}, "interband_ε2": {"0.5 eV": 12, "0.75 eV": 7.6, "1 eV": 10, "1.25 eV": 17, "1.5 eV": 13, "2 eV": 12, "3 eV": 9.4, "5 eV": 5.9}, "colour_CIELAB": {"L*": 70, "a*": -1, "b*": 0, "C*": 1}, "sunlight_absorbed_by_an_opaque_piece_percent": 59, "daylight_through_a_10_nm_film_percent": 35, "width_of_hyperbolic_range_eV": 0.0, "absorption_of_a_small_sphere_in_water_um2_per_um3": {"400 to 700 nm": 17, "700 to 1350 nm": 4.9}, "mean_interband_ε2_from_800_to_2500_nm": 12}, "ground_state": {"method": "r²SCAN+rVV10", "program": "dft", "energy_above_hull_meV_per_atom": 108, "magnetic_order": "none"}, "notes_on_the_results": {"notes": ["The free electrons' plasma energy is 1.81 eV (2.1 along b, 2.0 at 28° from c and 1.1 at 56° from a). The plasmon is given for light polarised in the direction in which the crystal conducts best. That polarisation's ε₁ first rises through zero at 0.48 eV, but with an ε₂ of 13 that is too damped to count as a plasmon. The lowest zero that is sharp, or has little loss, is the plasmon at 10.40 eV.", "Up to 8 eV, the mean ε₂ of the transitions between bands has local peaks of 13 at 0.4 eV and 17 at 1.2 eV. For light polarised in the direction in which the crystal conducts best, the ε₂ of the transitions between bands is already over 1 at 0.3 eV, the lowest energy that is looked at, so no onset is given. A clear window, in which it stays under 1 just above the plasmon, is looked for only where the plasmon lies under 5 eV.", "At 633 nm, depending on the polarisation, the reflectance runs from 36 to 44%, a contrast of 8 points.", "The absorption of a small sphere of it in water has no strong, clear peak between 0.5 and 5 eV, but rises to 62 μm² per μm³ by 5 eV. The sphere's plasmon needs ε₁ near −3.5 and a small ε₂.", "From 4.14 eV to 5.50 eV, ε₁ is negative for one polarisation and positive for another, and that is the widest of several such stretches. But to count as hyperbolic it has to be larger in size than ε₂ in both, and no such range is 0.05 eV wide. Within that stretch it comes nearest at 4.64 eV, where ε is −2.3 + 6.4i along c and 2.4 + 4.6i perpendicular to the bc plane."]}, "run_times": {"this_property": ["r²SCAN+rVV10 single point with independent-particle optics (10 atoms, 240 k-points, 181 bands, k·p interpolation between the k-points): 41 s on 16 vCPUs (AMD EPYC)."]}}